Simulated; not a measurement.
{"formula": "Ca2Ti6O11N2", "space_group": "Cm", "property": "refractive index and optical absorption", "method": {"name": "r²SCAN by independent particles, moved to HSE06's gap, without excitons, local fields, phonons or spin–orbit coupling", "program": "dft", "known_error": "In our tests on 54 crystals with direct gaps over 1.2 eV, it missed the refractive index measured below the gap by 3% on average, while Abbe numbers were about a quarter too high, and absorption near the edge was often only half the measured."}, "notes": ["The onsets share the error of HSE06's gap. In our tests on 25 oxides of early transition metals to which it gave 2 to 4 eV, HSE06 missed the measured gap, mostly an edge of absorption, by 0.4 eV on average, and was usually too wide.", "The remaining notes are on the crystal's structure and ground state.", "The gap in r²SCAN is typically 20 to 30% too narrow, by our tests."], "caution": "The crystal's structure or ground state is in some doubt; see the notes after the results.", "values": {"refractive_index_at_long_wavelengths": 2.23, "electronic_permittivity": 4.97, "refractive_index_at_589_nm": 2.32, "refractive_index_at_589_nm_by_polarisation": {"at 3° from a": 2.22, "along b": 2.3, "nearly perpendicular to the ab plane": 2.42}, "birefringence_at_long_wavelengths": 0.172, "birefringence_at_589_nm": 0.201, "abbe_number": 19, "onset_of_direct_absorption_at_1_per_μm_eV": 3.95, "onset_above_band_gap_eV": 0.57, "onset_of_direct_absorption_at_10_per_μm_eV": 4.21, "direct_absorption_at_589_nm_per_μm": 0, "efficiency_of_an_ideal_solar_cell_0.5_μm_thick_by_direct_absorption_percent": 0.2}, "structure": {"cell": {"a": 14.824, "b": 3.735, "c": 9.497, "beta": 101.16}, "sites": [["Ca", "2a", 0, 0, 0], ["Ca", "2a", 0.0825, 0, 0.5377], ["Ti", "2a", 0.3088, 0, 0.0493], ["Ti", "2a", 0.3665, 0, 0.3762], ["Ti", "2a", 0.4213, 0, 0.6986], ["Ti", "2a", 0.6588, 0, 0.8742], ["Ti", "2a", 0.6914, 0, 0.2405], ["Ti", "2a", 0.7685, 0, 0.555], ["O", "2a", 0.1734, 0, 0.9176], ["O", "2a", 0.2284, 0, 0.2306], ["O", "2a", 0.2845, 0, 0.5771], ["O", "2a", 0.3792, 0, 0.922], ["O", "2a", 0.4074, 0, 0.2063], ["O", "2a", 0.5326, 0, 0.8315], ["O", "2a", 0.5893, 0, 0.1073], ["O", "2a", 0.6499, 0, 0.4153], ["O", "2a", 0.6758, 0, 0.6935], ["O", "2a", 0.7703, 0, 0.0481], ["O", "2a", 0.8881, 0, 0.706], ["N", "2a", 0.4688, 0, 0.5328], ["N", "2a", 0.8249, 0, 0.3929]], "relaxed_in": "r²SCAN", "starting_structure": "a calculated one from the Alexandria database"}, "ground_state": {"method": "r²SCAN", "program": "dft", "energy_above_hull_meV_per_atom": 88, "magnetic_order": "none"}, "notes_on_the_results": {"notes": ["Every transition is moved up by 1.02 eV, which makes the least direct gap 3.48 eV, as in HSE06. The band gap in HSE06 is 3.37 eV, and without phonons nothing is absorbed between the two.", "The transition across r²SCAN's least direct gap, at Γ, is forbidden or nearly so: its Kane energy 2|p|²/m is under 0.01 eV. The first transition at that point whose mean Kane energy is 1 eV or more lies 2.14 eV higher.", "Direct absorption that is under 1 per μm, but can still matter in a thick piece, begins at the least direct gap of 3.48 eV.", "Some polarisation reaches 1 per μm at 3.92 eV, and at 4.09 eV all of them do, a spread of 0.16 eV. The first polarisation lies along b and the last at 9° from c, 90° apart.", "Up to 10 eV, the mean ε₂, smoothed by 0.1 eV, has peaks of 7.6 at 6.0 eV and 6.0 at 8.1 eV.", "The remaining notes are on the crystal's structure and ground state.", "Another structure of this formula, one from the Materials Project in space group Cm too but with its atoms arranged differently, lies 19 meV per atom below the crystal."]}, "run_times": {"this_property": ["HSE06 single point with band energies (21 atoms, 36 k-points, bands at 4 k-points): 36 s on 16 vCPUs (Intel Xeon).", "r²SCAN single point with independent-particle optics (21 atoms, 81 k-points, 183 bands, k·p interpolation between the k-points): 2.9 min on 4 vCPUs (Intel Xeon).", "r²SCAN single point with independent-particle optics (21 atoms, 81 k-points, 1 k-point for the optics, 70 empty bands): 1.7 min on 4 vCPUs (Intel Xeon).", "Together these used 28 vCPU-minutes."]}}